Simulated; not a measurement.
{"formula": "CoBr2", "space_group": "P-3m1", "property": "altermagnetism and spin splitting", "method": {"name": "r²SCAN+U+rVV10 (U = 2.3 eV on Co)", "program": "dft", "known_error": "Its classing of a given order agreed with a second analysis for all 137 antiferromagnets in our tests, so it is as sure as the calculated order and structure."}, "notes": ["These values belong to the calculated collinear order, which may well not be the real one, and another order would have others.", "The remaining notes are on the crystal's structure and ground state.", "In our tests on five chlorides and bromides, the gap in r²SCAN with a U was up to 1.5 eV too narrow.", "r²SCAN+U+rVV10 can choose the wrong magnetic order, or give one to a crystal that really has none."], "values": {"is_altermagnet": false, "largest_spin_moment_within_a_sphere_μB": 2.66}, "measured": ["Measured: ordered moment 2.8 μB (for Co, by neutron diffraction).", "Measured: ordered moment 2.8 μB (for Co, neutron diffraction)."], "structure": {"cell": {"a": 3.745, "c": 6.101}, "sites": [["Co", "1a", 0, 0, 0], ["Br", "2d", "1/3", "2/3", 0.2356]], "relaxed_in": "r²SCAN+U+rVV10 (U = 2.3 eV on Co)", "starting_structure": "a calculated one from the Materials Project"}, "ground_state": {"method": "r²SCAN+U+rVV10", "program": "dft", "energy_above_hull_meV_per_atom": 0, "magnetic_order": "antiferromagnetic"}, "notes_on_the_results": {"notes": ["In the calculated order, spins are parallel out to 3.74 Å, and opposed in all of the Co–Co pairs at 6.10 Å and in none at 6.49 Å. The real crystal's pattern can be another.", "It isn't an altermagnet, since a translation takes one spin's atoms to the other's, which makes the two spins' bands the same at every k-point. None of the orders that were searched is one."]}}